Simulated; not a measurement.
{"film": "TiN", "face": "TiN(100)", "precursor": "Ti(N(CH3)2)2Cl2", "co_reactants": ["(CH3)2NNH2"], "about": "A calculated cycle of thermal atomic layer deposition (ALD), in growth on one face of the film itself, so it says nothing of nucleation on another material. Its values are calculated, and use a measurement only where they say so. The precursor and the process may never have been tried, and volatility wasn't calculated. * marks an adsorbed species, (g) a gas and (s) a solid. Formulas show which atoms are joined, and no multiple bonds.", "caveat": "In rev-vdW-DF2's tests of this slab with Cl, CO and an adatom, a finer k-mesh than the energies' moved an energy of adsorption by up to 0.03 eV (1.4%), a wider cell (where the site was the same) by 0.010 eV (0.5%), and more held layers by 0.12 eV (6.2%), where the percentages are of those energies' mean size. Its low work function can bring the program's warning of density in the vacuum, but 7.5 Å more vacuum moved the energies of NH₃, NH₂ and Br by under 0.001 eV (0.1% of their binding). Vibrations are taken on a rigid slab, so by the reduced mass the stretch of a bond to one of its N, other than H's, can be a quarter or more too low.", "series": ["Thermal ALD on TiN(100) with (CH3)2NNH2, in which the metal's precursor changes", "Thermal ALD on TiN(100) from Ti(N(CH3)2)2Cl2, in which the co-reactant changes", "Thermal ALD from Ti(N(CH3)2)2Cl2 and (CH3)2NNH2, in which the film or its face changes"], "conditions": "Ti(N(CH3)2)2Cl2 at 10 Pa for 2 s, then (CH3)2NNH2 at 100 Pa for 10 s, each followed by 5 s in vacuum.", "method": {"slab": "The slab was cut from the crystal at rev-vdW-DF2's lattice (a = 4.230 Å), and is 6.4 Å thick, with its lowest 50% of atoms held and N and Ti outermost. In rev-vdW-DF2 it had the lowest surface energy of 6 endings with the film's own formula, of 6 low-index faces that aren't polar, each in its smallest cell.", "dft": "Plane-wave PAW DFT in our DFT code. Each adsorbed fragment and each step was calculated alone on a slab about 11 to 14 Å wide. Learned potentials proposed poses and paths, and rev-vdW-DF2 gave the structures and the adsorbates' harmonic vibrations. r²SCAN+rVV10, optB88-vdW and RPBE are single points on those. optB88-vdW is close kin to rev-vdW-DF2, so their agreement shows little. RPBE has no dispersion, and can leave a molecule unbound on those structures, which acts as a false barrier to its landing, so its kinetics means little for bulky precursors.", "network": "The steps were listed by rule: the loss of each ligand, the scissions of small fragments, chosen transfers of H and of ligands, and the ways to volatile products. A step outside that list may be faster. A metal complex or silane that any of our cycles doses is taken only in the pose in which it lands, even where a step makes it on the face. Some have a form that is lower by 0.2 to about 2 eV, so such a step can be far too slow. A larger ligand breaks down only by the one or two routes that a rough search with the learned potential PET-MAD found easiest, and takes H in one order. That choice matters: for one Ru precursor, adding other cycles' carbon fragments cut the growth 7 to 600 times, and the precursor's own deposition thousands of times. On a nitride the metal can also take one NH3, or a fragment of it, which may have fewer H as ligands leave. It keeps that while its other ligands leave in one assumed order. The metal and its N then join a nitride as at a kink, bare or with one adsorbed O, or in the further run with one halogen, and nitrides can grow in every run. No N bridges two adsorbed metal atoms, and the slab's own N can be bonded to, but leaves only by way of the solid. An amine or a hydrazine gives the metal N only by breaking on the face. For crowding, species with only N, H and the metal count as a co-reactant's, whichever reactant brought their N.", "rates": "Harmonic transition-state theory, on the adsorbates' own modes less a saddle's lowest, with those under 50 cm⁻¹ raised to that, and ideal gases with their full entropy. There's no tunnelling, and equivalent paths count once. Diffusion and a molecule's landing in its adsorbed state are assumed to have no barrier. An atom joins or leaves a solid, with no barrier, as a bare adatom. On a flat face a lone one usually lies well above the solid, so the last ligand may leave more easily at a real step or island. A metal atom can also do so with one of the face's O, as at a kink, and in a further run with one halogen. Either can give etching, which may or may not be real. Where DFT's layers of a compound film's own elements, or of Al or Zn, gather into islands, atoms also pass straight between those and the solids, which can speed etching as well as growth, though a step's values are a lone adatom's. Other atoms first have to leave theirs.", "simulation": "Our own mean-field rate equations, with 15 sites a nm² and nothing fitted to measurements, ran from the clean face for up to 100 cycles. Residues can go on building up for thousands, so even a growth that isn't marked as still changing may later fall, or stop. By-products never return, one with a metal, Si or B but no C or H leaves no faster than its vapour pressure in that functional allows (where it isn't also a reactant, and the calculated solids and 100 Pa of O2 can make it up; RPBE's is often many powers of ten above the others', and can give false etching), and the face keeps its structure. In a cycle, residues stay on top and block the face, and a solid that their chemical potentials favour is only noted. The precursor was also run by itself, on the steps that all its cycles on this face share, and once more with its metal's carbides, nitrides, oxides and phosphides free to grow and one atomic layer of the film within reach. Any carbon of its own can also become graphite, with no barrier, in a third such run, and in no other. In those three its own O, and its N except on a nitride, are crowded as its other fragments are. No other solid has a surface of its own, so the model can miss the growth of an oxide that ends a real window. The cycles ended sooner only where they repeated exactly, or were very slow to integrate. Any others are marked as still changing if their deposit varied by over 5% plus 0.005 atoms a nm² in the last 30, unless they swing. A swing's mean can depend on the time steps. The metal and each calculated compound of the film's two elements can grow, with no barrier to nucleation or to mixing, though a bare metal atom reaches a compound only through its pure solid, and one atomic layer of the earlier film can react in each cycle, or in the whole of a reactant's run by itself. Many windows rest on that depth. Bare foreign adatoms that are under 1e-20 a site name no solid, unless the face also holds islands of them, or bare carbon chains.", "crowding": "A fragment's binding weakens as in DFT's layers of it, or of one with the same two or more atoms other than H, and steeply beyond the densest, which a small cell can make too sharp for a large ligand. Any other, and NH3, is raised by the layer's spreading pressure times its van der Waals footprint, and if it's volatile by at most its binding. Any attraction in DFT's layers is left out, unless single atoms gather into islands. A gas with a calculated vapour pressure counts as volatile above 1e-4 Pa, a sharp switch that can itself start or stop the growth. Only this cycle's own layers lend their curves, so another cycle on this face may crowd the same fragment differently. A molecule that may lie on top of the layer takes almost no room, so one that evaporates slowly can pile up past a layer. A metal complex's saddle is raised as its reactants are, and any other by the mean of its two sides. There are no hydrogen bonds between unlike species, so NH3 and H2O are hindered too much. In 5678 of our rev-vdW-DF2 calculations of a fragment or a saddle in a layer of another, made after this rule was chosen, the mean rise was 0.52 eV, and 0.80 eV by this rule, whose mean error was 0.50 eV (77% of the rises' mean size). 40% of those layers were of O, CO, Cl or F, and 75% on pure metals. A full layer can jam, since a step's products need their whole size in it, which can give a false lack of growth. Growth can be very sensitive to those sizes: making one residue 7% smaller cut one cycle's a hundredfold, and giving fragments that differ only in H their own sizes, in place of one, moved some onsets by over 200 K, in several functionals alike. The model also assumes that H crowds only H, that bare metal atoms crowd only each other, that a co-reactant's own O, N, halogen, Si, B, Al or Zn species crowd only each other (but for O beside a halide or oxide precursor), and that all the rest crowd each other. In DFT's layers those groups do crowd each other. The assumption stands in for a real layer's defects and for reactions on top of it, so the groups' amounts can add up to more than a real face holds. One further run has a single group. Where a layer was calculated in two cells, and its lone fragment binds more strongly in the wider one than in the narrower, that gain is left out, as is any smaller repulsion."}, "checks_against_measurements": ["This model missed our pass mark against published processes (70% of each outcome right, and temperatures within 50 K, better than guessing their median and 75% in order). So did an earlier version, whose cases guided its changes. It ran at its own doses, on flat faces, and is fitted to no case, but wasn't built blind to any. Growth counted, self-limited or not, at any temperature that the paper tried, unless one foreign solid stayed favoured. The figures are rev-vdW-DF2's. Its new cases are too few for a pass. Of 6 processes that grew the metal, it grew it in 3, but all of those are just old cases with one more dose. In 6 that grew an oxide or a nitride, it grew no metal, but nothing else either. For 7 precursors, its temperatures of decomposition were a mean 219 K from the published ones (42% of the absolute temperature; +162 K with its sign), or 120 K (23%; +40 K) if their carbon can become graphite, against 85 K for guessing their median. Many of the published ones are only upper bounds, and one is disputed. On the old cases, which are no test of the changes, it grew the metal in 19 of the 24 that did (RPBE in 4, and rev-vdW-DF2 in 2 if every adsorbate crowds every other), and wrongly in 3 of the 11 that didn't. It was off by 78 K (16%; +58 K) in 18 lowest reported temperatures of growth, against 47 K for guessing, and by 267 K (50%; +255 K) in 8 of decomposition, or 126 K (24%; +37 K) with graphite, against 86 K. Temperatures outside 50 to 650 °C count as those ends, and without graphite 9 of the 15 precursors didn't decompose below 650 °C. Most of the processes that grew the metal burn the ligands of Ru, Rh or Ir, and none confirms the model's growth from a chloride, or of a silicide or an aluminide.", "The model also missed our pass mark on published processes for Co, Cu, Ni, Pt, W and four nitrides, with no silicide or aluminide among them. They were listed beforehand, but the model was then changed after runs on closely related cycles, and a few weren't calculated. In rev-vdW-DF2 it grew the metal in 13 of 15 that did (7 if every adsorbate crowds every other, and 4 in RPBE), though two of those were only a Cu precursor's own decomposition. The count stayed at 13 until more of nitrogen's steps were added, which made it 14, but that came after these results had been seen, so the gain is no test. It grew the metal in just 2 of 12 more that had been set aside as poorer tests. It grew a conducting nitride in 2 of 10 that did, and only from 450 °C. Of 28 that gave an oxide, another nitride or nothing, it wrongly grew the conductor in 11 (4 with that crowding), and nothing in 14. With O₂ or O₃ as the only co-reactant, all 12 processes of Co, Cu, Ni and W really gave oxides, but it gave the metal in 7. It was off by a mean 122 K (23% of the absolute temperature; +89 K with its sign) in 11 lowest reported temperatures of growth, most of all on the nitrides, against 79 K for guessing their median. In 11 temperatures of decomposition, many only bounds and none on Cu or Ni, it was off by 264 K (51%; +264 K), or 135 K (26%; +84 K) with graphite, against 66 K. Those figures count as 650 °C the 2 that didn't grow below that, and the 7 that didn't decompose (1 with graphite).", "Against the tabulated enthalpies of 26 whole reactions of 12 precursors (halides, carbonyls and RuO₄), for each molecule of precursor, the mean absolute error was 1.57 eV (47% of the mean size) in rev-vdW-DF2, 1.59 (47%) in r²SCAN+rVV10, 1.94 (57%) in optB88-vdW and 1.76 (52%) in RPBE. Every one was too far uphill in every method, so the methods' spread doesn't show this error. VASP repeated three of them in all but RPBE, and was a further 0.05 to 0.36 eV uphill (2% to 13% of the error). In rev-vdW-DF2, 93 differences between them of over 0.3 eV (5.1 on average) were 15% off, and 95% had the right sign. So rev-vdW-DF2 missed our pass mark (0.5 eV and 15%). For 3 that burn two precursors' ligands, the mean absolute error was 5.53 eV (8.9% of the mean size) in rev-vdW-DF2, 4.46 (7.1%) in r²SCAN+rVV10, 5.67 (9.1%) in optB88-vdW and 4.88 (7.8%) in RPBE. So rev-vdW-DF2 missed our pass mark (the same).", "Against 15 barriers of small molecules on Ru, Rh, Ir and NiAl, derived from measurements (three are those of functionals that match molecular beams, one of them RPBE), the mean absolute error was 0.41 eV (46% of the mean size) in rev-vdW-DF2, 0.50 (55%) in r²SCAN+rVV10, 0.35 (39%) in optB88-vdW and 0.16 (18%) in RPBE. On average rev-vdW-DF2 put the 7 from the gas 0.56 eV (77%) too low, the 5 splittings on the surface 0.29 eV (31%) too low and the 3 recombinations 0.28 eV (22%) too high. In rev-vdW-DF2, 29 differences between them of over 0.2 eV (0.87 on average) were 58% off, and 86% had the right sign. So rev-vdW-DF2 missed our pass mark (0.2 eV and 25%, with differences under 50% off and 85% right in sign). RPBE met it. Trends between faces are barely tested. No measured case had a halogen, a precursor or a large ligand, or was on Mo or a silicide.", "Against 9 binding energies of H, O and small molecules on Ru, Rh and Ir, derived from measurements, the mean absolute error was 0.33 eV (29% of the mean size) in rev-vdW-DF2, 0.49 (43%) in r²SCAN+rVV10, 0.33 (29%) in optB88-vdW and 0.29 (25%) in RPBE. In rev-vdW-DF2, all of them were too strong. RPBE's error is mostly that of NH₃ and two alkanes, which it binds too weakly or not at all. In rev-vdW-DF2, 7 differences between them of over 0.2 eV (0.61 on average) were 25% off, and 100% had the right sign. So rev-vdW-DF2 missed our pass mark (0.2 eV and 25%, with differences under 50% off and 85% right in sign). Trends between faces are barely tested. No measured case had a halogen, a precursor or a large ligand, or was on Mo or a compound."], "this_network": {"fragments": 95, "steps": {"with a saddle": 177, "with no saddle on their lowest proposed path": 4, "with an estimated top": 9, "dropped, since a fragment of theirs falls apart by itself": 2, "left out for want of a value": 4}, "layers": 14, "left_out": ["Ti(N(CH3)2)2Cl2* + H* → Ti(N(CH3)2)2Cl* + HCl*", "Ti(N(CH3)2)2(NH2)Cl2* + H* → Ti(N(CH3)2)2(NH2)Cl* + HCl*", "Ti(N(CH3)2)2(NH)Cl* + H* → Ti(N(CH3)2)2(NH)* + HCl*", "Ti(N(CH3)2)2NCl* + H* → Ti(N(CH3)2)2N* + HCl*"]}, "how_steps_are_given": "All are for the bare face, and count from reactants that lie apart, so crowding changes them. A rate is the constant times each reactant's coverage, and a landing's is for one site at its dose's pressure. The bonds and the prefactor are rev-vdW-DF2's, and the prefactor goes with the electronic barrier at 300 °C. The lists of fastest steps rank only scissions, chosen transfers and desorption, and not additions or most other reverse steps, which may be faster.", "cycle": {"simulation": "rev-vdW-DF2's at 400 °C", "outcome": "unlimited growth, with solid C favoured", "its last cycle's balance for each Ti atom, to two figures, without traces but with side reactions, which an endless supply of gas can make huge": "Ti(N(CH3)2)2Cl2(g) + 2.8e+06 (CH3)2NNH2(g) → TiN(s) + 13000 HN(CH3)2(g) + 2.8e+06 CH3NCH2(g) + 98 NHNH(g) + 580 H2(g) + 4500 N2(g) + 2 HCl(g) + 2.8e+06 NH3(g)", "route": "One closed route along that cycle's net flows, for one unit of TiN. Others run beside it, so its net reaction needn't be the balance.", "net": {"reaction": "Ti(N(CH3)2)2Cl2(g) + 2 (CH3)2NNH2(g) → TiN(s) + 4 CH3NCH2(g) + 2 H2(g) + 1/6 N2(g) + 2 HCl(g) + 2/3 NH3(g)", "electronic energy, and free energy at 200, 300 and 400 °C with each gas at 1 bar, in eV": {"rev-vdW-DF2": [2.91, -1.89, -2.68, -3.49], "r²SCAN+rVV10": [3.4, -1.39, -2.19, -3.0], "optB88-vdW": [2.87, -1.93, -2.73, -3.53], "RPBE": [2.45, -2.35, -3.15, -3.95]}, "agreement": "The functionals agree on the sign at 300 °C, where they differ by up to 0.96 eV, or 36% of its mean size."}, "doses": [{"dose": "Ti(N(CH3)2)2Cl2", "sum": "Ti(N(CH3)2)2Cl2(g) + 2 Ti(N(CH3)2)2NCl* → TiN(s) + Ti(N(CH3)2)2N* + TiCl4* + 4 CH3NCH2(g) + 2 H2(g)", "steps": [{"step": "Ti(N(CH3)2)2Cl2(g) → Ti(N(CH3)2)2Cl2*", "rev-vdW-DF2": [-3.38, 0.0, 3.7, 3.7, 3.7], "r²SCAN+rVV10": [-3.93, 0.0, 3.7, 3.7, 3.7], "optB88-vdW": [-3.62, 0.0, 3.7, 3.7, 3.7], "RPBE": [-0.64, 0.0, 0.3, -0.7, -1.3]}, {"step": "Ti(N(CH3)2)2Cl2* → Ti(CH3NCH2)(N(CH3)2)Cl2* + H*", "rev-vdW-DF2": [1.1, 1.7, -2.7, 0.2, 2.3], "r²SCAN+rVV10": [0.97, 1.84, -4.2, -1.0, 1.2], "optB88-vdW": [1.06, 1.74, -3.1, -0.1, 2.0], "RPBE": [0.81, 1.34, 1.2, 3.4, 5.0], "bonds_at_the_saddle": "C–H 1.74 Å", "log10_prefactor": 15.2}, {"step": "Ti(CH3NCH2)(N(CH3)2)Cl2* → Ti(N(CH3)2)Cl2* + CH3NCH2*", "rev-vdW-DF2": [1.05, 1.12, 1.7, 3.9, 5.3], "r²SCAN+rVV10": [1.33, 1.33, 0.3, 2.7, 4.3], "optB88-vdW": [1.05, 1.08, 2.2, 4.2, 5.7], "RPBE": [0.88, 1.15, 1.5, 3.6, 5.2], "bonds_at_the_saddle": "Ti–C 3.49 Å", "log10_prefactor": 13.7}, {"step": "Ti(N(CH3)2)2NCl* → Ti(N(CH3)2)2N* + Cl*", "times": "2", "rev-vdW-DF2": [0.6, 0.86, 4.1, 5.7, 6.9], "r²SCAN+rVV10": [0.66, 0.95, 3.1, 4.9, 6.2], "optB88-vdW": [0.59, 0.85, 4.2, 5.8, 6.9], "RPBE": [0.18, 0.68, 6.0, 7.3, 8.2], "bonds_at_the_saddle": "Ti–Cl 3.94 Å", "log10_prefactor": 13.3}, {"step": "Ti(N(CH3)2)2N* → Ti(N(CH3)2)N* + N(CH3)2*", "rev-vdW-DF2": [1.56, 1.92, -6.7, -3.3, -0.8], "r²SCAN+rVV10": [1.57, 2.03, -7.9, -4.2, -1.7], "optB88-vdW": [1.56, 1.91, -6.7, -3.2, -0.8], "RPBE": [1.34, 1.93, -6.9, -3.4, -0.9], "bonds_at_the_saddle": "Ti–N 3.85 Å", "log10_prefactor": 13.6}, {"step": "Ti(N(CH3)2)Cl2* → TiCl2* + N(CH3)2*", "rev-vdW-DF2": [0.99, 1.64, -4.4, -1.4, 0.7], "r²SCAN+rVV10": [0.91, 1.63, -4.2, -1.2, 0.9], "optB88-vdW": [0.94, 1.6, -3.9, -1.0, 1.1], "RPBE": [0.69, 1.58, -3.7, -0.8, 1.2], "bonds_at_the_saddle": "Ti–N 3.40 Å", "log10_prefactor": 13.1}, {"step": "TiCl2* + Cl* → TiCl3*", "rev-vdW-DF2": [-0.54, 0.37, 8.4, 9.1, 9.5], "r²SCAN+rVV10": [-0.53, 0.43, 7.6, 8.5, 9.0], "optB88-vdW": [-0.49, 0.38, 8.2, 8.9, 9.4], "RPBE": [-0.41, 0.52, 6.7, 7.7, 8.4], "bonds_at_the_saddle": "Ti–Cl 3.52 Å", "log10_prefactor": 12.3}, {"step": "TiCl3* + Cl* → TiCl4*", "rev-vdW-DF2": [-0.96, 0.27, 9.1, 9.6, 9.9], "r²SCAN+rVV10": [-0.88, 0.43, 7.4, 8.2, 8.7], "optB88-vdW": [-0.92, 0.28, 8.9, 9.5, 9.8], "RPBE": [-0.67, 0.46, 7.1, 7.9, 8.5], "bonds_at_the_saddle": "Ti–Cl 3.87 Å", "log10_prefactor": 11.9}, {"step": "N(CH3)2* → CH3NCH2* + H*", "times": "3", "rev-vdW-DF2": [1.05, 1.05, 2.9, 4.5, 5.7], "r²SCAN+rVV10": [1.1, 1.1, 2.2, 3.9, 5.2], "optB88-vdW": [1.01, 1.01, 3.1, 4.7, 5.8], "RPBE": [1.11, 1.14, 1.1, 3.1, 4.4], "bonds_at_the_saddle": "C–H 2.22 Å", "log10_prefactor": 13.7}, {"step": "CH3NCH2* → CH3NCH2(g)", "times": "4", "rev-vdW-DF2": [1.04, 1.04, 6.4, 8.1, 9.3], "r²SCAN+rVV10": [1.16, 1.16, 5.1, 7.0, 8.4], "optB88-vdW": [1.13, 1.13, 5.5, 7.3, 8.7], "RPBE": [0.27, 0.27, 13.0, 13.1, 13.1], "log10_prefactor": 17.3}, {"step": "Ti(N(CH3)2)N* + H* → Ti(N(CH3)2)(NH)*", "rev-vdW-DF2": [-0.86, 0.14, 12.0, 12.2, 12.4], "r²SCAN+rVV10": [-0.74, 0.27, 10.6, 11.1, 11.4], "optB88-vdW": [-0.79, 0.23, 11.0, 11.5, 11.7], "RPBE": [-0.85, 0.17, 11.7, 12.0, 12.2], "bonds_at_the_saddle": "N–H 1.46 Å", "log10_prefactor": 13.5}, {"step": "Ti(N(CH3)2)(NH)* → Ti(NH)* + N(CH3)2*", "rev-vdW-DF2": [1.56, 1.68, -4.3, -1.2, 0.9], "r²SCAN+rVV10": [1.69, 1.79, -5.4, -2.2, 0.0], "optB88-vdW": [1.56, 1.68, -4.2, -1.2, 0.9], "RPBE": [1.4, 1.6, -3.4, -0.6, 1.5], "bonds_at_the_saddle": "Ti–C 3.06 Å", "log10_prefactor": 13.5}, {"step": "Ti(NH)* → TiN* + H*", "rev-vdW-DF2": [0.61, 0.74, 5.1, 6.3, 7.1], "r²SCAN+rVV10": [0.46, 0.75, 5.0, 6.2, 7.1], "optB88-vdW": [0.5, 0.77, 4.9, 6.1, 7.0], "RPBE": [0.54, 0.77, 4.8, 6.0, 6.9], "bonds_at_the_saddle": "N–H 1.45 Å", "log10_prefactor": 12.8}, {"step": "TiN* → TiN(s), as at a kink, with no saddle by assumption", "reaction_energy_eV": {"rev-vdW-DF2": -4.02, "r²SCAN+rVV10": -4.18, "optB88-vdW": -3.94, "RPBE": -3.71}}, {"step": "2 H* → H2*", "times": "2", "rev-vdW-DF2": [-0.61, 0.27, 9.3, 9.9, 10.3], "r²SCAN+rVV10": [-0.36, 0.49, 7.0, 8.0, 8.7], "optB88-vdW": [-0.51, 0.43, 7.6, 8.5, 9.1], "RPBE": [-0.54, 0.39, 8.1, 8.9, 9.4], "bonds_at_the_saddle": "H–H 1.19 Å", "log10_prefactor": 12.3}, {"step": "H2* → H2(g)", "times": "2", "rev-vdW-DF2": [0.12, 0.12, 13.0, 13.1, 13.1], "r²SCAN+rVV10": [0.17, 0.17, 12.6, 12.7, 12.8], "optB88-vdW": [0.13, 0.13, 13.0, 13.1, 13.1], "RPBE": [-0.07, 0.0, 13.0, 13.1, 13.1], "log10_prefactor": 14.1}]}, {"dose": "(CH3)2NNH2", "sum": "Ti(N(CH3)2)2N* + TiCl4* + 2 (CH3)2NNH2(g) → 2 Ti(N(CH3)2)2NCl* + 1/6 N2(g) + 2 HCl(g) + 2/3 NH3(g)", "steps": [{"step": "(CH3)2NNH2(g) → (CH3)2NNH2*", "times": "2", "rev-vdW-DF2": [-1.15, 0.0, 5.0, 5.0, 4.9], "r²SCAN+rVV10": [-1.3, 0.0, 5.0, 5.0, 4.9], "optB88-vdW": [-1.26, 0.0, 5.0, 5.0, 4.9], "RPBE": [-0.02, 0.0, -0.4, -0.2, 0.0]}, {"step": "TiCl4* → TiCl3* + Cl*", "rev-vdW-DF2": [0.96, 1.23, 0.3, 2.6, 4.2], "r²SCAN+rVV10": [0.88, 1.3, -0.5, 1.9, 3.6], "optB88-vdW": [0.92, 1.2, 0.5, 2.8, 4.3], "RPBE": [0.67, 1.13, 1.3, 3.4, 4.9], "bonds_at_the_saddle": "Ti–Cl 3.87 Å", "log10_prefactor": 13.4}, {"step": "(CH3)2NNH2* → CH3N(CH3)NH* + H*", "times": "5/3", "rev-vdW-DF2": [0.29, 0.7, 6.5, 7.5, 8.2], "r²SCAN+rVV10": [0.08, 0.67, 6.8, 7.8, 8.5], "optB88-vdW": [0.17, 0.72, 6.2, 7.3, 8.0], "RPBE": [0.23, 0.75, 5.8, 7.0, 7.8], "bonds_at_the_saddle": "N–H 1.47 Å", "log10_prefactor": 13.6}, {"step": "(CH3)2NNH2* → N(CH3)2* + NH2*", "times": "1/3", "rev-vdW-DF2": [-1.31, 0.41, 9.6, 10.3, 10.7], "r²SCAN+rVV10": [-1.6, 0.46, 9.1, 9.8, 10.3], "optB88-vdW": [-1.46, 0.35, 10.2, 10.7, 11.1], "RPBE": [-1.65, 0.43, 9.4, 10.1, 10.5], "bonds_at_the_saddle": "N–N 1.82 Å", "log10_prefactor": 13.8}, {"step": "CH3N(CH3)NH* → N(CH3)2* + NH*", "times": "5/3", "rev-vdW-DF2": [-0.4, 0.96, 4.0, 5.7, 6.9], "r²SCAN+rVV10": [-0.61, 0.93, 4.3, 5.9, 7.1], "optB88-vdW": [-0.56, 0.87, 4.9, 6.4, 7.5], "RPBE": [-0.79, 0.92, 4.4, 6.0, 7.1], "bonds_at_the_saddle": "N–N 1.99 Å", "log10_prefactor": 14.1}, {"step": "TiCl3* → TiCl2* + Cl*", "rev-vdW-DF2": [0.54, 0.9, 2.9, 4.6, 5.8], "r²SCAN+rVV10": [0.53, 0.97, 2.2, 4.0, 5.3], "optB88-vdW": [0.49, 0.87, 3.3, 4.9, 6.0], "RPBE": [0.41, 0.93, 2.7, 4.4, 5.6], "bonds_at_the_saddle": "Ti–Cl 3.52 Å", "log10_prefactor": 12.5}, {"step": "TiCl2* + N(CH3)2* → Ti(N(CH3)2)Cl2*", "rev-vdW-DF2": [-0.99, 0.66, 4.8, 6.1, 6.9], "r²SCAN+rVV10": [-0.91, 0.72, 4.2, 5.5, 6.5], "optB88-vdW": [-0.94, 0.66, 4.8, 6.1, 6.9], "RPBE": [-0.69, 0.89, 2.4, 4.0, 5.2], "bonds_at_the_saddle": "Ti–N 3.40 Å", "log10_prefactor": 11.8}, {"step": "Ti(N(CH3)2)Cl2* + N(CH3)2* → Ti(N(CH3)2)2Cl2*", "rev-vdW-DF2": [-1.1, 0.53, 5.3, 6.4, 7.0], "r²SCAN+rVV10": [-1.2, 0.55, 5.1, 6.2, 6.9], "optB88-vdW": [-1.1, 0.51, 5.5, 6.5, 7.1], "RPBE": [-0.57, 0.93, 1.0, 2.8, 4.0], "bonds_at_the_saddle": "Ti–N 3.59 Å", "log10_prefactor": 11.0}, {"step": "Ti(N(CH3)2)2Cl2* → Ti(N(CH3)2)2Cl* + Cl*", "rev-vdW-DF2": [0.94, 1.12, 1.8, 3.9, 5.3], "r²SCAN+rVV10": [0.99, 1.18, 1.2, 3.3, 4.9], "optB88-vdW": [0.94, 1.12, 1.9, 3.9, 5.4], "RPBE": [0.57, 1.03, 2.8, 4.7, 6.0], "bonds_at_the_saddle": "Ti–Cl 3.60 Å", "log10_prefactor": 13.7}, {"step": "Ti(N(CH3)2)2N* + Cl* → Ti(N(CH3)2)2NCl*", "rev-vdW-DF2": [-0.6, 0.26, 8.8, 9.4, 9.7], "r²SCAN+rVV10": [-0.66, 0.29, 8.6, 9.1, 9.5], "optB88-vdW": [-0.59, 0.26, 8.9, 9.4, 9.7], "RPBE": [-0.18, 0.5, 6.3, 7.2, 7.9], "bonds_at_the_saddle": "Ti–Cl 3.94 Å", "log10_prefactor": 11.7}, {"step": "2 NH* → NH2* + N*", "times": "1/3", "rev-vdW-DF2": [0.26, 1.02, 1.9, 3.6, 4.9], "r²SCAN+rVV10": [0.46, 1.25, -0.5, 1.6, 3.2], "optB88-vdW": [0.47, 1.26, -0.6, 1.5, 3.1], "RPBE": [0.64, 1.52, -3.4, -0.7, 1.2], "bonds_at_the_saddle": "N–H 1.25 Å, N–H 1.39 Å", "log10_prefactor": 12.6}, {"step": "NH2* + NH* → NH3* + N*", "times": "2/3", "rev-vdW-DF2": [0.68, 0.83, 3.1, 4.5, 5.5], "r²SCAN+rVV10": [0.97, 1.08, 0.4, 2.3, 3.6], "optB88-vdW": [0.91, 1.07, 0.5, 2.4, 3.7], "RPBE": [1.06, 1.3, -1.9, 0.4, 2.0], "bonds_at_the_saddle": "N–H 1.23 Å, N–H 1.40 Å", "log10_prefactor": 11.8}, {"step": "Ti(N(CH3)2)2Cl* + N* → Ti(N(CH3)2)2NCl*", "rev-vdW-DF2": [-2.71, 0.18, 10.3, 10.7, 10.9], "r²SCAN+rVV10": [-3.07, 0.15, 10.7, 11.0, 11.1], "optB88-vdW": [-2.86, 0.17, 10.4, 10.7, 11.0], "RPBE": [-2.65, 0.29, 9.1, 9.7, 10.1], "bonds_at_the_saddle": "Ti–N 2.66 Å", "log10_prefactor": 12.2}, {"step": "NH3* → NH3(g)", "times": "2/3", "rev-vdW-DF2": [0.86, 0.86, 7.0, 8.4, 9.3], "r²SCAN+rVV10": [0.93, 0.93, 6.2, 7.7, 8.8], "optB88-vdW": [0.89, 0.89, 6.7, 8.1, 9.1], "RPBE": [0.37, 0.37, 12.2, 12.7, 13.0], "log10_prefactor": 15.9}, {"step": "2 NH* → NHNH*", "times": "1/6", "rev-vdW-DF2": [-0.05, 1.56, -3.5, -0.6, 1.4], "r²SCAN+rVV10": [0.27, 1.83, -6.4, -3.0, -0.6], "optB88-vdW": [0.16, 1.64, -4.3, -1.3, 0.8], "RPBE": [0.38, 1.87, -6.8, -3.3, -0.9], "bonds_at_the_saddle": "N–N 2.02 Å", "log10_prefactor": 13.1}, {"step": "NHNH* → NHN* + H*", "times": "1/6", "rev-vdW-DF2": [0.93, 1.52, -1.9, 0.7, 2.5], "r²SCAN+rVV10": [0.83, 1.52, -2.0, 0.6, 2.5], "optB88-vdW": [0.84, 1.57, -2.5, 0.2, 2.1], "RPBE": [0.88, 1.58, -2.6, 0.1, 2.0], "bonds_at_the_saddle": "N–H 1.36 Å", "log10_prefactor": 14.0}, {"step": "NHN* → N2* + H*", "times": "1/6", "rev-vdW-DF2": [-0.43, 0.59, 8.0, 9.0, 9.7], "r²SCAN+rVV10": [-0.47, 0.68, 7.0, 8.1, 9.0], "optB88-vdW": [-0.49, 0.61, 7.8, 8.8, 9.5], "RPBE": [-0.68, 0.45, 9.4, 10.2, 10.7], "bonds_at_the_saddle": "N–H 1.10 Å", "log10_prefactor": 14.1}, {"step": "N2* → N2(g)", "times": "1/6", "rev-vdW-DF2": [0.47, 0.47, 10.4, 11.2, 11.6], "r²SCAN+rVV10": [0.54, 0.54, 9.7, 10.6, 11.1], "optB88-vdW": [0.52, 0.52, 9.9, 10.7, 11.3], "RPBE": [0.09, 0.09, 13.0, 13.1, 13.1], "log10_prefactor": 15.3}, {"step": "Cl* + H* → HCl(g)", "times": "2", "note": "No minimum was found for HCl*, whose pieces stand for it.", "rev-vdW-DF2": [1.44, 1.44, -0.1, 2.5, 4.3], "r²SCAN+rVV10": [1.84, 1.84, -4.4, -1.0, 1.3], "optB88-vdW": [1.62, 1.62, -2.1, 0.9, 3.0], "RPBE": [1.11, 1.11, 3.4, 5.4, 6.8], "log10_prefactor": 15.2}]}]}, "competing_reactions": {"fastest_steps_of_each_reactant_and_ligand": {"Ti(N(CH3)2)2Cl2*": [{"step": "Ti(N(CH3)2)2Cl2* → Ti(N(CH3)2)2Cl* + Cl*", "values": "as above"}, {"step": "Ti(N(CH3)2)2Cl2* + H* → Ti(N(CH3)2)Cl2* + HN(CH3)2*", "note": "Its top is the highest of several saddles.", "rev-vdW-DF2": [0.46, 1.36, -0.7, 1.8, 3.6], "r²SCAN+rVV10": [0.75, 1.58, -3.0, -0.1, 2.0], "optB88-vdW": [0.57, 1.48, -2.0, 0.8, 2.8], "RPBE": [0.02, 1.07, 2.4, 4.4, 5.9], "bonds_at_the_saddle": "Ti–N 2.08 Å, N–H 1.33 Å", "log10_prefactor": 13.8}, {"step": "Ti(N(CH3)2)2Cl2* → Ti(CH3NCH2)(N(CH3)2)Cl2* + H*", "values": "as above"}, {"step": "Ti(N(CH3)2)2Cl2* → Ti(N(CH3)2)2Cl2(g)", "rev-vdW-DF2": [3.38, 3.38, -12.7, -6.6, -2.4], "r²SCAN+rVV10": [3.93, 3.93, -18.6, -11.5, -6.5], "optB88-vdW": [3.62, 3.62, -15.3, -8.7, -4.2], "RPBE": [0.64, 0.64, 13.0, 13.1, 13.1], "log10_prefactor": 23.1}], "(CH3)2NNH2*": [{"step": "(CH3)2NNH2* → N(CH3)2* + NH2*", "values": "as above"}, {"step": "(CH3)2NNH2* → (CH3)2NNH2(g)", "rev-vdW-DF2": [1.15, 1.15, 6.5, 8.4, 9.7], "r²SCAN+rVV10": [1.3, 1.3, 4.9, 7.1, 8.6], "optB88-vdW": [1.26, 1.26, 5.3, 7.4, 8.9], "RPBE": [0.02, 0.02, 13.0, 13.1, 13.1], "log10_prefactor": 18.5}, {"step": "(CH3)2NNH2* → CH3N(CH3)NH* + H*", "values": "as above"}], "N(CH3)2*": [{"step": "N(CH3)2* → CH3NCH2* + H*", "values": "as above"}]}, "the_precursor_alone": {"gases_given_off_less_taken_up_per_nm2": {"CH3NCH2(g)": 5.2, "Ti(N(CH3)2)2Cl2(g)": -2.7, "H2(g)": 2.6, "TiCl3(g)": 0.029}, "left_on_each_nm2": {"TiCl2*": 1.6, "TiCl4*": 0.44, "Ti*": 0.33, "Ti(CH3NCH2)(N(CH3)2)*": 0.1, "TiCl3*": 0.087}, "one_of_its_routes": "Ti(N(CH3)2)2Cl2(g) → TiCl2* + 2 CH3NCH2(g) + H2(g)", "steps": [{"step": "Ti(N(CH3)2)2Cl2(g) → Ti(N(CH3)2)2Cl2*", "values": "as above"}, {"step": "Ti(N(CH3)2)2Cl2* → Ti(CH3NCH2)(N(CH3)2)Cl2* + H*", "values": "as above"}, {"step": "Ti(CH3NCH2)(N(CH3)2)Cl2* → Ti(N(CH3)2)Cl2* + CH3NCH2*", "values": "as above"}, {"step": "Ti(N(CH3)2)Cl2* → TiCl2* + N(CH3)2*", "values": "as above"}, {"step": "N(CH3)2* → CH3NCH2* + H*", "values": "as above"}, {"step": "CH3NCH2* → CH3NCH2(g)", "times": "2", "values": "as above"}, {"step": "2 H* → H2*", "values": "as above"}, {"step": "H2* → H2(g)", "values": "as above"}]}, "by_thermodynamics": {"about": "Each reactant's most favourable overall reaction by itself or with the film, whatever its rate, among the calculated solids and this network's gases, by rev-vdW-DF2's free energy at 300 °C.", "Ti(N(CH3)2)2Cl2": {"reaction": "Ti(N(CH3)2)2Cl2(g) → 1/2 TiN(s) + C(s) + 1/2 TiCl4(g) + 3/4 N2(g) + 3 CH4(g)", "electronic energy, and free energy at 200, 300 and 400 °C with each gas at 1 bar, in eV": {"rev-vdW-DF2": [-1.68, -3.88, -4.27, -4.66], "r²SCAN+rVV10": [-1.72, -3.92, -4.32, -4.71], "optB88-vdW": [-1.69, -3.89, -4.29, -4.68], "RPBE": [-2.0, -4.2, -4.6, -4.99]}, "agreement": "The functionals agree on the sign at 300 °C, where they differ by up to 0.33 eV, or 8% of its mean size."}, "(CH3)2NNH2": {"reaction": "(CH3)2NNH2(g) → N2(g) + 2 CH4(g)", "electronic energy, and free energy at 200, 300 and 400 °C with each gas at 1 bar, in eV": {"rev-vdW-DF2": [-1.71, -3.26, -3.54, -3.81], "r²SCAN+rVV10": [-1.76, -3.32, -3.59, -3.87], "optB88-vdW": [-1.83, -3.38, -3.66, -3.94], "RPBE": [-2.3, -3.86, -4.13, -4.41]}, "agreement": "The functionals agree on the sign at 300 °C, where they differ by up to 0.59 eV, or 16% of its mean size."}}, "decomposition_in_the_gas": {"method": "Single points in Gaussian bases in our DFT code, on PBE0-D3(BJ) structures, for the single steps that a search with the learned potential OrbMol-v2 found likeliest. Saddles have transition-state theory's rates, and bonds that break without one a ceiling, from rejoining at every collision. The rates are for 10 Pa of the vapour in 100 Pa of N2, and are forward ones alone, so less is lost where the products rejoin. Surfaces, chains and routes of several steps aren't counted, and can be far faster. Against 5 measured rates of silanes' and aluminium alkyls' eliminations at high pressure, the rates were off by a mean factor of 18.1 in ωB97M-V, 19.8 in PBE0-D3(BJ) and 86.0 in r²SCAN-D4. As free-energy barriers, in ωB97M-V, 8 differences between them of over 0.2 eV (0.68 on average) were 29% off, and 100% had the right sign. So ωB97M-V missed our pass mark (tenfold, with differences under 50% off and 85% right in sign). No transition metal's rate was checked, nor the slowing at low pressure. These rates aren't in the simulation.", "Ti(N(CH3)2)2Cl2": {"fastest_at_400_°C": "Ti(N(CH3)2)2Cl2 → Ti(CH3NCH2)Cl2 + HN(CH3)2", "log10 of the calculated channels' forward rate per second at 200, 300 and 400 °C": {"ωB97M-V": [-5.5, -2.4, -0.1], "PBE0-D3(BJ)": [-4.7, -1.2, 0.9], "r²SCAN-D4": [-6.1, -1.7, 0.5], "ωB97M(2)": [-5.4, -2.3, -0.1], "CCSD(T)": [-5.7, -2.2, 0.0]}}, "(CH3)2NNH2": {"fastest_at_400_°C": "(CH3)2NNH2 → N(CH3)2 + NH2", "log10 of a ceiling on the calculated channels' forward rate per second at 200, 300 and 400 °C": {"ωB97M-V": [-9.6, -4.9, -1.7], "PBE0-D3(BJ)": [-8.5, -4.0, -1.1], "r²SCAN-D4": [-6.3, -2.5, 0.1], "ωB97M(2)": [-10.2, -5.3, -2.0], "CCSD(T)": [-9.4, -4.7, -1.6]}}}}, "simulated_growth": {"about": "Simulated every 25 °C. Growth is the metal's atoms a nm² in the last cycle, and counts from 0.15. It's unlimited, as in chemical vapour deposition, if it's over 30 or if a dose of the precursor by itself still deposits over a quarter as much after 200 to 1,900 s of it, on the shared steps, which lack any traps or routes that this cycle's add. That deposit may then still be changing, by tenfold or more. What one reactant deposits otherwise is named at about that share, and etching is a net loss of the metal. Such rates assume an endless supply of gas. Self-limited growth needn't be saturated, since the cycle may clear the residues that stop a reactant by itself. A window is where growth is self-limited, the metal's share of the deposit is within 9 at.% of the film's, the precursor doesn't go on depositing with its residues, and no foreign solid is named. One is named only if it's favoured at the end of every dose (in unlimited growth, of the precursor's), among the elements and the incomplete set of compounds, nearly all binary, that were calculated. The face also has to hold over one atom a nm² of each of its foreign elements, even if only in whole ligands, so a solid may be favoured within a window too. Of several, the one that gains most for each of its atoms is named, though another may be more stable. All four functionals put every checked deposition from a halide, a carbonyl or RuO4 too far uphill, by about half of its enthalpy's mean size, so a lack of growth, or etching, may be false even where they agree.", "doubt": "On a nitride the model has only some of the states through which a real cycle may run, and the metal has to lose its halogens and organic ligands before it joins the film. That can decide the outcome, so a lack of growth may be false. What the precursor deposits by itself may be the film, or a solid that would soon cover the face, though it grows at this face's rates. The precursor's carbon has no sink in the model's main runs, so any that stays shuts the face, and limits the growth by assumption. A lack of deposition by the precursor alone, or a window's upper end, is therefore no sign that it's stable. In the other limit, if its carbon can also become graphite with no barrier, which may be too easy, the precursor alone first goes on depositing at 450 °C in rev-vdW-DF2. Only bare C atoms and chains become graphite, so any other fragments can jam the face, and delay that by over 100 K. Growth counts as self-limited at 425 to 475 °C in rev-vdW-DF2; 425 to 450 °C in optB88-vdW, though it's unlimited at a lower temperature. Only thresholds tell the two apart, so it may still rise in step with the dose. Whether rev-vdW-DF2 has a window rests on which adsorbates are assumed to crowd each other.", "rev-vdW-DF2": {"outcomes": {"50 to 375 °C": "no growth of TiN", "400 °C": "unlimited growth, with solid C favoured", "500 to 650 °C": "unlimited growth"}, "°C": [100, 150, 200, 250, 300, 350], "Ti in a cycle": [0, 0, 0, 0, 0, 0], "N in a cycle": [0, 0, 0, 0, 0, 0], "Ti from the precursor alone, with no sink for its carbon": [0, 0, 0, 0, 0, 0.015, 0.062], "Ti from the precursor alone, if its residues can form solids, and its carbon graphite, with no barrier": [0, 0, 0, 0, 0, 0.015, 0.062], "C left in broken ligands by its first dose": [0, 0, 0, 0.026, 0.22, 0.62, 0.2], "at_375_°C_where_the_cycles_give_no_growth": {"left_on_each_nm2": {"Ti(N(CH3)2)2NCl*": 1.3, "Ti(N(CH3)2)2(NH)Cl*": 0.13}, "most_limiting_step": "Ti(N(CH3)2)(NH)* → Ti(NH)* + N(CH3)2*, in the dose and purge of Ti(N(CH3)2)2Cl2. Its barrier on the bare face is 1.68 eV. Made ten times faster both ways, it raises the growth a few cycles later from 0.028 to 0.07, the most of 41 tried that pile up no residue. Over the last 20 of 200 more cycles the mean growth is 0.07 with that haste, and 0.028 without."}}, "r²SCAN+rVV10": {"outcomes": {"50 to 300 °C": "no growth of TiN", "325 to 450 °C": "no growth of TiN, with solid C favoured", "475 to 500 °C": "unlimited growth, with solid C favoured", "525 to 650 °C": "unlimited growth, with solid TiC favoured"}, "°C": [100, 150, 200, 250, 300, 350], "Ti in a cycle": [0, 0, 0, 0, 0, 0, 0], "N in a cycle": [0, 0, 0, 0, 0, 0, 0], "Ti from the precursor alone, with no sink for its carbon": [0, 0, 0, 0, 0, 0, 0], "Ti from the precursor alone, if its residues can form solids, and its carbon graphite, with no barrier": [0, 0, 0, 0, 0, 0, 0], "C left in broken ligands by its first dose": [0, 0, 0, 0.047, 0.68, 1.7, 1.6], "at_400_°C_where_the_cycles_give_no_growth": {"left_on_each_nm2": {"Ti(N(CH3)2)2NCl*": 1.6}, "most_limiting_step": "The face is still slowly filling with C, of which the doses remove less than they bring."}}, "optB88-vdW": {"outcomes": {"50 to 375 °C": "no growth of TiN", "400 °C": "unlimited growth, with solid C favoured", "475 to 650 °C": "unlimited growth"}, "°C": [100, 150, 200, 250, 300, 350], "Ti in a cycle": [0, 0, 0, 0, 0, 0], "N in a cycle": [0, 0, 0, 0, 0, 0], "Ti from the precursor alone, with no sink for its carbon": [0, 0, 0, 0, 0, 0.019, 0.078], "Ti from the precursor alone, if its residues can form solids, and its carbon graphite, with no barrier": [0, 0, 0, 0, 0, 0.019, 0.078], "C left in broken ligands by its first dose": [0, 0, 0, 0.038, 0.34, 0.34, 0.018], "at_375_°C_where_the_cycles_give_no_growth": {"left_on_each_nm2": {"Ti(N(CH3)2)2NCl*": 1.5, "Ti(N(CH3)2)2N*": 0.11}, "most_limiting_step": "Ti(N(CH3)2)(NH)* → Ti(NH)* + N(CH3)2*, in the dose and purge of Ti(N(CH3)2)2Cl2. Its barrier on the bare face is 1.68 eV. Made ten times faster both ways, it raises the growth a few cycles later from 0.023 to 0.057, the most of 45 tried that pile up no residue. Over the last 20 of 200 more cycles the mean growth is 0.057 with that haste, and 0.023 without."}}, "RPBE": {"outcomes": {"50 to 650 °C": "no growth of TiN"}, "°C": [100, 150, 200, 250, 300, 350], "Ti in a cycle": [0, 0, 0, 0, 0, 0, 0], "N in a cycle": [0, 0, 0, 0, 0, 0, 0], "Ti from the precursor alone, with no sink for its carbon": [0, 0, 0, 0, 0, 0, 0], "Ti from the precursor alone, if its residues can form solids, and its carbon graphite, with no barrier": [0, 0, 0, 0, 0, 0, 0], "C left in broken ligands by its first dose": [0, 0, 0, 0, 0, 0, 0], "at_400_°C_where_the_cycles_give_no_growth": {"left_on_each_nm2": {}, "most_limiting_step": "Ti(N(CH3)2)2Cl2* → Ti(N(CH3)2)2Cl* + Cl*, in the dose and purge of Ti(N(CH3)2)2Cl2. Its barrier on the bare face is 1.03 eV. Made ten times faster both ways, it raises the growth a few cycles later from 1.2e-07 to 1.1e-06, the most of 41 tried that pile up no residue. Over the last 20 of 200 more cycles the mean growth is 1.2e-06 with that haste, and 1.2e-07 without."}}, "rev-vdW-DF2, if every adsorbate crowds every other": {"50 to 375 °C": "no growth of TiN", "400 to 475 °C": "self-limited growth", "500 to 650 °C": "unlimited growth"}, "rev-vdW-DF2, if a metal atom can join or leave the film with one halogen, as at a kink": {"50 to 375 °C": "no growth of TiN", "400 to 500 °C": "self-limited growth", "525 to 650 °C": "unlimited growth"}}, "one_simulated_cycle": {"about": "Only the largest amounts are given.", "doses": [{"dose": "Ti(N(CH3)2)2Cl2", "gases_given_off_less_taken_up": {"CH3NCH2(g)": 0.74, "H2(g)": 0.3, "Ti(N(CH3)2)2Cl2(g)": -0.23, "NH3(g)": 0.019, "HCl(g)": 0.0093}, "left_after_its_purge": {"Ti(N(CH3)2)2NCl*": 0.66, "Ti(N(CH3)2)2N*": 0.57, "TiCl4*": 0.25, "Ti(N(CH3)2)2(NH)Cl*": 0.18}, "change_in_solids": {"TiN(s)": 0.12}}, {"dose": "(CH3)2NNH2", "gases_given_off_less_taken_up": {"(CH3)2NNH2(g)": -420000, "NH3(g)": 420000, "CH3NCH2(g)": 420000, "HN(CH3)2(g)": 2000, "N2(g)": 700, "H2(g)": 89, "NHNH(g)": 15}, "left_after_its_purge": {"Ti(N(CH3)2)2NCl*": 1.3, "Ti(N(CH3)2)2N*": 0.18, "Ti(N(CH3)2)2(NH)Cl*": 0.12}, "change_in_solids": {"TiN(s)": 0.034}}]}, "simulated_window_up_to_400_°C": {"rev-vdW-DF2": "none", "r²SCAN+rVV10": "none", "optB88-vdW": "none", "RPBE": "none", "agreement": "No functional has one.", "rev-vdW-DF2, if every adsorbate crowds every other": "400 °C", "rev-vdW-DF2, if the steps whose tops weren't found have no barrier": "none", "rev-vdW-DF2, if a metal atom can join or leave the film with one halogen, as at a kink": "400 °C"}}